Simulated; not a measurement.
{"formula": "La2(C3H2O6)3·6H2O", "space_group": "R32", "property": "refractive index and optical absorption", "method": {"name": "r²SCAN+rVV10 by independent particles, moved to HSE06's gap, without excitons, local fields, phonons or spin–orbit coupling", "program": "dft", "known_error": "In our tests on 54 crystals with direct gaps over 1.2 eV, it missed the refractive index measured below the gap by 3% on average, while Abbe numbers were about a quarter too high, and absorption near the edge was often only half the measured."}, "notes": ["Local fields would lower the index and the absorption most for light polarised perpendicular to its layers. In our tests on four layered semiconductors, that index less the one within the layers was 0.2 to 0.6 too high, so a large birefringence may be half the real one, and a small one many times too small or of the wrong sign. r²SCAN+rVV10 misplaces the f levels of La, so the transitions from or to them are unreliable.", "Coordinates of k are in the reciprocal axes of the conventional cell.", "The remaining notes are on the crystal's structure and ground state.", "The gap in r²SCAN+rVV10 is typically 20 to 30% too narrow, by our tests."], "structure": {"cell": {"a": 9.725, "c": 21.002}, "sites": [["La", "6c", 0, 0, 0.2282], ["H", "18f", 0.0234, 0.832, 0.647], ["H", "18f", 0.0707, 0.5724, 0.7838], ["H", "18f", 0.0923, 0.8436, 0.8759], ["C", "9d", 0.462, 0, 0], ["C", "18f", 0.0189, 0.3073, 0.3918], ["O", "18f", 0.0084, 0.8259, 0.1439], ["O", "18f", 0.0351, 0.2759, 0.7602], ["O", "18f", 0.0573, 0.4929, 0.2683], ["O", "18f", 0.0589, 0.858, 0.3186]], "relaxed_in": "r²SCAN+rVV10", "starting_structure": "a measured one from the Crystallography Open Database"}, "values": {"refractive_index_at_long_wavelengths": 1.54, "electronic_permittivity": 2.38, "refractive_index_at_589_nm": 1.56, "refractive_index_at_589_nm_by_polarisation": {"across c": 1.57, "along c": 1.53}, "birefringence_at_long_wavelengths": 0.035, "birefringence_at_589_nm": 0.036, "abbe_number": 58, "onset_of_direct_absorption_at_1_per_μm_eV": 5.85, "onset_above_band_gap_eV": 0.01, "onset_of_direct_absorption_at_10_per_μm_eV": 7.05, "direct_absorption_at_589_nm_per_μm": 0, "efficiency_of_an_ideal_solar_cell_0.5_μm_thick_by_direct_absorption_percent": 0.0}, "ground_state": {"method": "r²SCAN+rVV10", "program": "dft", "energy_above_hull_meV_per_atom": 74, "magnetic_order": "none"}, "notes_on_the_results": {"notes": ["Every transition is moved up by 1.31 eV, which makes the least direct gap 5.85 eV, as in HSE06. That is also its band gap, to within 0.02 eV.", "The transition across r²SCAN+rVV10's least direct gap, at a point near k = (0, 0, 1.21), is weak: its Kane energy 2|p|²/m is 0.12 eV, as a mean over polarisations (0.03 across c and 0.31 along c). That is summed over the 3 transitions within about 0.03 eV of the lowest. The first transition at that point whose mean Kane energy is 1 eV or more lies 1.46 eV higher.", "The polarisations' onsets lie close together: their spread, from where one reaches 1 per μm to where all do, is 0.04 eV.", "Up to 13 eV, the mean ε₂, smoothed, has 6 peaks, of which the lowest in energy and the most prominent are 0.34 at 6.0 eV, 2.4 at 7.5 eV, 2.3 at 9.0 eV and 2.0 at 10.4 eV.", "The onsets share the error of HSE06's gap. In our tests on crystals other than halides to which it gave 4 to 6 eV, HSE06 missed 14 measured band gaps by 0.4 eV on average, nearly always too narrow, and 28 edges of absorption by as much, either way."]}, "run_times": {"this_property": ["HSE06 single point with band energies (53 atoms, 16 k-points, bands at 3 k-points): 72 s on 16 vCPUs (AMD EPYC).", "r²SCAN+rVV10 single point with independent-particle optics, 2 runs (53 atoms, 50 k-points): 42 s (1 k-point for the optics, 113 empty bands) and 4.5 min (159 empty bands) on 16 vCPUs (AMD EPYC).", "Together these used 1.7 vCPU-hours."]}}